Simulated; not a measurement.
{"formula": "Tl4GaI5", "space_group": "I4", "property": "Bader charges", "method": {"name": "r²SCAN+rVV10, with Bader's analysis of the density", "program": "our DFT code", "known_error": "In our tests on over 100 crystals, our DFT code's and VASP's mean charges of an element differed by 0.01 e in the median, and by about 0.3 e at most, in perchlorates, where our DFT code's match a calculation with all the electrons."}, "notes": ["A Bader charge is not an oxidation state: in a salt it's usually smaller, and in an alloy it also counts how the atoms share the space.", "Our own script averages the atoms' charges, and gives any maximum of the density on a bond between two like atoms of a non-metal or metalloid to those atoms.", "The values leave out spin–orbit coupling.", "The remaining notes are on the crystal's structure and ground state.", "Without spin–orbit coupling, the gap in r²SCAN+rVV10 of a halide of Tl or Pb is typically about 10% too narrow.", "With spin–orbit coupling a gap in r²SCAN+rVV10 is usually too narrow, so it needn't be nearer the real one than the gap without."], "values": {"mean_charges_e": {"Tl": 0.58, "Ga": 0.57, "I": -0.58}, "mean_basin_volumes_Å3": {"Tl": 33.4, "Ga": 26.0, "I": 49.0}}, "structure": {"cell": {"a": 10.85, "c": 6.876}, "sites": [["Tl", "8c", 0.093, 0.3029, 0], ["Ga", "2a", 0, 0, 0.505], ["I", "2a", 0, 0, -0.0116], ["I", "8c", 0.1006, 0.2849, 0.4999]], "relaxed_in": "r²SCAN+rVV10", "starting_structure": "a calculated one from the Alexandria database"}, "ground_state": {"method": "r²SCAN+rVV10", "program": "our DFT code", "energy_above_hull_meV_per_atom": 56, "magnetic_order": "none"}, "run_times": {"this_property": ["Our DFT code, r²SCAN+rVV10 single point with Bader charges (10 atoms, 96 k-points): 46 s on 4 vCPUs (Intel Xeon)."]}}